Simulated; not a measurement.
{"subject": "Diffusion of Sb in place of Si, with one Si vacancy, at charge 0, along the Σ9 (221)[1-10] symmetric tilt boundary of Si (diamond)", "series": ["Vacancies, alone or with a guest, diffusing along the Σ9 (221)[1-10] symmetric tilt boundary of Si (diamond), in which the moving element or its charge changes", "Diffusion of Sb in place of Si, with one Si vacancy, at charge 0, along grain boundaries of Si (diamond), in which the boundary changes"], "method": "Plane-wave PAW r²SCAN, at a cutoff of 300 eV, with no spin–orbit coupling, zero-point energy, tunnelling or entropy. The periodic cell has 204 sites and one defect, 11.5 Å from its images. Its size is fixed, as are the atoms at its second boundary, 15.5 Å away. The perfect crystal's cell has 216 sites, and meshes that are about as dense. A learned potential proposed the defect's forms and the hops between them, some of several atoms at once, within about 4.5 Å of the boundary. An optimiser of ours then relaxed on r²SCAN's forces the forms that might be lowest, and the forms and saddles of the lowest routes, aiming at 0.03 eV/Å, on 4 k-points and with a Gaussian smearing of 0.01 eV. It passed by those of the host's hops that the potential, corrected by the case's DFT results, put about 0.3 eV or more under their route's top. For some lesser hop it found only a path that stays under the route's top, and no saddle. Hops in which atoms pass from site to site in a ring round the cell were left out. Each relaxed hop was traced from end to end, in steps that move no atom by more than about 0.7 Å, so a short one may have no points but its ends and its top. No frequencies were calculated. Each energy is a single point on 4 k-points, with a search for lower electronic states, extrapolated from a smearing of 0.01 eV. In the hybrids that search is the program's lighter one. The other methods are such single points on r²SCAN's deciding structures, on 4 k-points, scaled to their own volume of Si: HSE06 (300 eV, lengths × 0.999), DD-PBE0 (300 eV, lengths × 1.0024) and PBEsol (300 eV, lengths × 0.9978). Lengths, charges and moments are r²SCAN's. DD-PBE0 is a dielectric-dependent hybrid, whose share of exact exchange, 0.085, is one over r²SCAN's electronic permittivity of the host. Levels are means over the k-points, counted from the perfect crystal's valence edge. One with little share near the defect is the host's. A route is a chain of hops that carries Sb on without end, at least partly along the named direction, and its migration barrier is its highest point over that defect's lowest form. A guest and its vacancy or extra atom travel together, within about half the cell's width, so routes on which they part are left out. Each migration barrier counts from the lowest state in its own cell, so where the boundary binds the mover it can have a higher one than the crystal and still carry more.", "known_errors": "In random cases with a gap, a second search, twice as hard and on another potential, changed the easiest direction's value by 0.14 eV on average (10% of the mean value), and by over 0.1 eV in 2 of 12, and the other direction's by 0.05 eV on average (3% of the mean value), and by over 0.1 eV in 1 of 10. In tests, mostly of metals' grain boundaries, a new search in a cell of about twice the area changed the easiest direction's value by 0.15 eV on average (8% of the mean value), and by over 0.1 eV in 7 of 12, and the other direction's by 0.13 eV on average (6% of the mean value), and by over 0.1 eV in 3 of 11. One ordered boundary or interface at 0 K isn't a real one, which is more disordered and has many routes.", "lab_check": "Too few measurements could be compared to pass or fail our migration barriers in semiconductors. The mean error of r²SCAN was 1.39 eV for 5 activation energies of guests in polycrystalline Si, two of them of one guest (51% of their size, with 4 of ours too low). A dopant's measured one includes the cost of forming the defect that carries it, which a migration barrier doesn't. Counted instead from the dopant on its site, as we did only afterwards, As's two values are 30 and 33% too low.", "clean_boundary": {"method": "r²SCAN", "crystal": "diamond", "sigma": 9, "disorientation_deg": 38.94, "energy_J_m2": 0.226, "excess_volume_A": 0.08, "roomiest_hole_radius_A": 2.63, "roomiest_hole_radius_in_the_bulk_A": 2.36, "repeat_in_coincidence_cells": 1, "found_by": "A search of 747 trials on interatomic potentials, ranked by the learned PET-MAD, varied the grains' slide, the boundary's number of atoms and its repeat, at the crystal's composition. r²SCAN relaxed the lowest candidates, and this is the lowest of those that ended soundly, or the simplest that ties with it."}, "gap_of_the_perfect_crystal_eV": {"r²SCAN": 0.77, "HSE06": 1.13, "DD-PBE0": 0.99, "PBEsol": 0.47}, "in_the_perfect_crystal": [{"defect": "Sb in place of Si, with one Si vacancy", "searched": {"PET-MAD": {"starts": 17, "forms": 6, "paths": 23}, "r²SCAN": {"forms": 4, "paths": 3, "further_tops_looked_at": 12}}, "forms": [{"form": "A", "Sb": {"neighbours_A": {"Si": [2.58, 2.58, 2.6]}, "next_atom_beyond_those_A": 3.44, "Voronoi_volume_A3": 25.8, "from_the_nearest_Si_site_A": 0.34, "Bader_charge_e": -0.14, "moment_muB": 0.04}, "emptiest_Si_site_before_it_was_emptied": {"neighbours_A": {"Si": [2.36, 2.36, 2.36, 2.36]}, "next_atom_beyond_those_A": 3.85, "Voronoi_volume_A3": 20.2}, "nearest_atom_to_that_site_now_A": 2.02, "Sb_to_that_A": 2.02, "levels": {"r²SCAN": {"highest_filled": {"eV": 0.05, "share_near_the_defect": 0.32}, "lowest_empty": {"eV": 0.63, "share_near_the_defect": 0.39}, "cell_moment_muB": 1.0}, "HSE06": {"highest_filled": {"eV": 0.11, "share_near_the_defect": 0.35}, "lowest_empty": {"eV": 0.97, "share_near_the_defect": 0.41}, "cell_moment_muB": 1.0}}, "over_the_lowest_form_eV": {"r²SCAN": 0.0}}, {"form": "B", "Sb": {"neighbours_A": {"Si": [2.84, 2.84, 2.84, 2.9, 2.94, 2.94]}, "next_atom_beyond_those_A": 4.02, "Voronoi_volume_A3": 24.0, "from_the_nearest_Si_site_A": 1.11, "Bader_charge_e": 0.1, "moment_muB": 0.03}, "emptiest_Si_site_before_it_was_emptied": {"neighbours_A": {"Si": [2.36, 2.36, 2.36, 2.36]}, "next_atom_beyond_those_A": 3.85, "Voronoi_volume_A3": 20.2}, "nearest_atom_to_that_site_now_A": 1.25, "Sb_to_that_A": 1.25, "levels": {"r²SCAN": {"highest_filled": {"eV": 0.13, "share_near_the_defect": 0.37}, "lowest_empty": {"eV": 0.45, "share_near_the_defect": 0.46}, "cell_moment_muB": 1.0}}, "over_the_lowest_form_eV": {"r²SCAN": 0.06}}, {"form": "C", "Sb": {"neighbours_A": {"Si": [2.56, 2.57, 2.57, 2.57]}, "next_atom_beyond_those_A": 3.84, "Voronoi_volume_A3": 24.4, "from_the_nearest_Si_site_A": 0.06, "Bader_charge_e": -0.4, "moment_muB": 0.0}, "emptiest_Si_site_before_it_was_emptied": {"neighbours_A": {"Si": [2.36, 2.36, 2.36, 2.36]}, "next_atom_beyond_those_A": 3.85, "Voronoi_volume_A3": 20.2}, "nearest_atom_to_that_site_now_A": 1.74, "Sb_to_that_A": 4.46, "levels": {"r²SCAN": {"highest_filled": {"eV": 0.17, "share_near_the_defect": 0.35}, "lowest_empty": {"eV": 0.7, "share_near_the_defect": 0.36}, "cell_moment_muB": 1.0}}, "over_the_lowest_form_eV": {"r²SCAN": 1.17}}], "main_hops": [{"hop": 1, "between_forms": ["A", "A"], "atoms_that_move_A": [["Sb", 1.68]], "Sb_at_the_top": {"neighbours_A": {"Si": [2.79, 2.79, 2.8, 2.96, 3.01, 3.02]}, "next_atom_beyond_those_A": 4.0, "Voronoi_volume_A3": 24.1, "Bader_charge_e": 0.09, "moment_muB": -0.04}, "levels": {"r²SCAN": {"highest_filled": {"eV": 0.11, "share_near_the_defect": 0.38}, "lowest_empty": {"eV": 0.49, "share_near_the_defect": 0.46}, "cell_moment_muB": -1.0}}, "top_over_its_two_ends_eV": {"r²SCAN": [0.07, 0.07]}, "top_over_the_lowest_form_eV": {"r²SCAN": 0.07}}, {"hop": 2, "between_forms": ["A", "C"], "atoms_that_move_A": [["Si", 2.04], ["Si", 1.94]], "Si_at_the_top": {"neighbours_A": {"Si": [2.62, 2.63, 2.66, 2.67, 2.71, 2.86]}, "next_atom_beyond_those_A": 3.91, "Voronoi_volume_A3": 19.8, "Bader_charge_e": 0.22, "moment_muB": 0.03}, "levels": {"r²SCAN": {"highest_filled": {"eV": 0.12, "share_near_the_defect": 0.47}, "lowest_empty": {"eV": 0.32, "share_near_the_defect": 0.46}, "cell_moment_muB": 1.0}, "HSE06": {"highest_filled": {"eV": 0.19, "share_near_the_defect": 0.49}, "lowest_empty": {"eV": 0.57, "share_near_the_defect": 0.5}, "cell_moment_muB": 1.0}}, "top_over_its_two_ends_eV": {"r²SCAN": [1.23, 0.06]}, "top_over_the_lowest_form_eV": {"r²SCAN": 1.23}}], "lowest_route_in_any_direction": {"hops_in_a_repeat": 12, "repeat_A": 3.85, "highest_hop": 2, "migration_barrier_eV": {"r²SCAN": 1.23, "HSE06": 1.25, "DD-PBE0": 1.15, "PBEsol": 0.88}}}], "at_the_boundary": [{"defect": "Sb in place of Si, with one Si vacancy", "searched": {"PET-MAD": {"starts": 154, "forms": 100, "paths": 149}, "r²SCAN": {"forms": 17, "paths": 10, "further_tops_looked_at": 12}}, "forms": [{"form": "A", "Sb": {"height_A": 0.9, "neighbours_A": {"Si": [2.79, 2.79, 2.85, 2.9, 2.91, 2.91]}, "next_atom_beyond_those_A": 4.04, "Voronoi_volume_A3": 23.6, "from_the_nearest_Si_site_A": 1.14, "moment_muB": 0.0}, "emptiest_Si_site_before_it_was_emptied": {"height_A": 1.65, "neighbours_A": {"Si": [2.32, 2.34, 2.34, 2.36]}, "next_atom_beyond_those_A": 3.79, "Voronoi_volume_A3": 20.0}, "nearest_atom_to_that_site_now_A": 1.18, "Sb_to_that_A": 1.18, "levels": {"r²SCAN": {"highest_filled": {"eV": 0.14, "share_near_the_defect": 0.48}, "lowest_empty": {"eV": 0.61, "share_near_the_defect": 0.45}}, "HSE06": {"highest_filled": {"eV": 0.3, "share_near_the_defect": 0.5}, "lowest_empty": {"eV": 0.94, "share_near_the_defect": 0.46}}}, "over_the_lowest_form_eV": {"r²SCAN": 0.0}}, {"form": "B", "Sb": {"height_A": 1.81, "neighbours_A": {"Si": [2.54, 2.59, 2.59]}, "next_atom_beyond_those_A": 3.3, "Voronoi_volume_A3": 26.8, "from_the_nearest_Si_site_A": 0.42, "moment_muB": 0.0}, "emptiest_Si_site_before_it_was_emptied": {"height_A": 0.26, "neighbours_A": {"Si": [2.32, 2.37, 2.37, 2.39]}, "next_atom_beyond_those_A": 3.61, "Voronoi_volume_A3": 20.3}, "nearest_atom_to_that_site_now_A": 1.72, "Sb_to_that_A": 2.18, "levels": {"r²SCAN": {"highest_filled": {"eV": 0.18, "share_near_the_defect": 0.43}, "lowest_empty": {"eV": 0.76, "share_near_the_defect": 0.37}}, "HSE06": {"highest_filled": {"eV": 0.39, "share_near_the_defect": 0.45}, "lowest_empty": {"eV": 1.1, "share_near_the_defect": 0.38}}}, "over_the_lowest_form_eV": {"r²SCAN": 0.04}}, {"form": "C", "Sb": {"height_A": 1.12, "neighbours_A": {"Si": [2.57, 2.58, 2.59]}, "next_atom_beyond_those_A": 3.08, "Voronoi_volume_A3": 25.7, "from_the_nearest_Si_site_A": 0.34, "moment_muB": 0.0}, "emptiest_Si_site_before_it_was_emptied": {"height_A": 1.65, "neighbours_A": {"Si": [2.32, 2.34, 2.34, 2.36]}, "next_atom_beyond_those_A": 3.79, "Voronoi_volume_A3": 20.0}, "nearest_atom_to_that_site_now_A": 1.64, "Sb_to_that_A": 2.06, "host_atoms_well_off_their_sites": 1, "levels": {"r²SCAN": {"highest_filled": {"eV": 0.09, "share_near_the_defect": 0.37}, "lowest_empty": {"eV": 0.78, "share_near_the_defect": 0.36}}}, "over_the_lowest_form_eV": {"r²SCAN": 0.41}}, {"form": "D", "Sb": {"height_A": 0.79, "neighbours_A": {"Si": [2.54, 2.57, 2.62]}, "next_atom_beyond_those_A": 3.17, "Voronoi_volume_A3": 25.8, "from_the_nearest_Si_site_A": 0.28, "moment_muB": 0.0}, "emptiest_Si_site_before_it_was_emptied": {"height_A": 0.26, "neighbours_A": {"Si": [2.32, 2.37, 2.37, 2.39]}, "next_atom_beyond_those_A": 3.61, "Voronoi_volume_A3": 20.3}, "nearest_atom_to_that_site_now_A": 1.64, "Sb_to_that_A": 2.14, "host_atoms_well_off_their_sites": 1, "levels": {"r²SCAN": {"highest_filled": {"eV": 0.16, "share_near_the_defect": 0.46}, "lowest_empty": {"eV": 0.66, "share_near_the_defect": 0.39}}}, "over_the_lowest_form_eV": {"r²SCAN": 0.42}}, {"form": "E", "Sb": {"height_A": 0.64, "neighbours_A": {"Si": [2.54, 2.58, 2.59, 2.61]}, "next_atom_beyond_those_A": 3.49, "Voronoi_volume_A3": 25.4, "from_the_nearest_Si_site_A": 0.16, "moment_muB": 0.0}, "emptiest_Si_site_before_it_was_emptied": {"height_A": 2.1, "neighbours_A": {"Si": [2.35, 2.35, 2.36, 2.39]}, "next_atom_beyond_those_A": 3.69, "Voronoi_volume_A3": 21.4}, "nearest_atom_to_that_site_now_A": 1.98, "Sb_to_that_A": 3.67, "levels": {"r²SCAN": {"highest_filled": {"eV": 0.44, "share_near_the_defect": 0.48}, "lowest_empty": {"eV": 0.85, "share_near_the_defect": 0.4}}}, "over_the_lowest_form_eV": {"r²SCAN": 1.12}}, {"form": "F", "Sb": {"height_A": 1.64, "neighbours_A": {"Si": [2.5, 2.55, 2.58, 2.58]}, "next_atom_beyond_those_A": 3.62, "Voronoi_volume_A3": 24.0, "from_the_nearest_Si_site_A": 0.05, "moment_muB": 0.0}, "emptiest_Si_site_before_it_was_emptied": {"height_A": 1.65, "neighbours_A": {"Si": [2.32, 2.34, 2.34, 2.36]}, "next_atom_beyond_those_A": 3.79, "Voronoi_volume_A3": 20.0}, "nearest_atom_to_that_site_now_A": 1.26, "Sb_to_that_A": 3.83, "host_atoms_well_off_their_sites": 1, "levels": {"r²SCAN": {"highest_filled": {"eV": 0.05, "share_near_the_defect": 0.32}, "lowest_empty": {"eV": 0.79, "share_near_the_defect": 0.28}}}, "over_the_lowest_form_eV": {"r²SCAN": 1.19}}, {"form": "G", "Sb": {"height_A": 1.16, "neighbours_A": {"Si": [2.54, 2.54, 2.55, 2.55]}, "next_atom_beyond_those_A": 3.6, "Voronoi_volume_A3": 24.4, "from_the_nearest_Si_site_A": 0.12, "moment_muB": -0.01}, "emptiest_Si_site_before_it_was_emptied": {"height_A": 0.68, "neighbours_A": {"Si": [2.35, 2.36, 2.37, 2.37]}, "next_atom_beyond_those_A": 3.42, "Voronoi_volume_A3": 20.8}, "nearest_atom_to_that_site_now_A": 2.03, "Sb_to_that_A": 4.43, "levels": {"r²SCAN": {"highest_filled": {"eV": 0.22, "share_near_the_defect": 0.45}, "lowest_empty": {"eV": 0.63, "share_near_the_defect": 0.44}, "cell_moment_muB": -1.0}}, "over_the_lowest_form_eV": {"r²SCAN": 1.59}}], "main_hops": [{"hop": 1, "between_forms": ["one that isn't listed", "E"], "atoms_that_move_A": [["Si", 1.92], ["Si", 1.44]], "Si_at_the_top": {"height_A": 2.5, "neighbours_A": {"Si": [2.57, 2.61, 2.63, 2.65, 2.7, 2.9]}, "next_atom_beyond_those_A": 3.64, "Voronoi_volume_A3": 19.7, "moment_muB": -0.0}, "levels": {"r²SCAN": {"highest_filled": {"eV": 0.18, "share_near_the_defect": 0.51}, "lowest_empty": {"eV": 0.8, "share_near_the_defect": 0.48}}, "HSE06": {"highest_filled": {"eV": 0.35, "share_near_the_defect": 0.54}, "lowest_empty": {"eV": 1.13, "share_near_the_defect": 0.49}}}, "top_over_the_lowest_form_eV": {"r²SCAN": 1.42}}, {"hop": 2, "between_forms": ["E", "D"], "atoms_that_move_A": [["Si", 1.88]], "Si_at_the_top": {"height_A": 0.79, "neighbours_A": {"Si": [2.56, 2.56, 2.59, 2.62], "Sb": [2.89]}, "next_atom_beyond_those_A": 3.25, "Voronoi_volume_A3": 21.9, "moment_muB": 0.0}, "levels": {"r²SCAN": {"highest_filled": {"eV": 0.23, "share_near_the_defect": 0.48}, "lowest_empty": {"eV": 0.74, "share_near_the_defect": 0.46}}, "HSE06": {"highest_filled": {"eV": 0.13, "share_near_the_defect": 0.49}, "lowest_empty": {"eV": 0.69, "share_near_the_defect": 0.51}, "cell_moment_muB": 1.0}}, "top_over_its_two_ends_eV": {"r²SCAN": [0.35, 1.04]}, "top_over_the_lowest_form_eV": {"r²SCAN": 1.47}}, {"hop": 3, "between_forms": ["A", "F"], "atoms_that_move_A": [["Si", 2.3], ["Si", 2.2], ["Si", 1.25], ["Sb", 1.21]], "Sb_at_the_top": {"height_A": 1.62, "neighbours_A": {"Si": [2.53, 2.54, 2.54, 2.57]}, "next_atom_beyond_those_A": 3.76, "Voronoi_volume_A3": 24.2, "moment_muB": 0.0}, "levels": {"r²SCAN": {"highest_filled": {"eV": 0.18, "share_near_the_defect": 0.57}, "lowest_empty": {"eV": 0.76, "share_near_the_defect": 0.53}}}, "top_over_its_two_ends_eV": {"r²SCAN": [1.7, 0.51]}, "top_over_the_lowest_form_eV": {"r²SCAN": 1.7}}, {"hop": 4, "between_forms": ["G", "C"], "atoms_that_move_A": [["Si", 2.04], ["Si", 1.71]], "Si_at_the_top": {"height_A": 0.54, "neighbours_A": {"Si": [2.41, 2.6, 2.62, 2.66, 2.69]}, "next_atom_beyond_those_A": 3.13, "Voronoi_volume_A3": 20.4, "moment_muB": -0.0}, "levels": {"r²SCAN": {"highest_filled": {"eV": 0.13, "share_near_the_defect": 0.54}, "lowest_empty": {"eV": 0.66, "share_near_the_defect": 0.53}}, "HSE06": {"highest_filled": {"eV": 0.27, "share_near_the_defect": 0.56}, "lowest_empty": {"eV": 0.98, "share_near_the_defect": 0.54}}}, "top_over_its_two_ends_eV": {"r²SCAN": [0.2, 1.38]}, "top_over_the_lowest_form_eV": {"r²SCAN": 1.79}}], "lowest_route_along_[1-10]": {"hops_in_a_repeat": 12, "repeat_A": {"[1-10]": 3.85, "[11-4]": 0.0}, "highest_hop": 2, "migration_barrier_eV": {"r²SCAN": 1.47, "HSE06": 1.37, "DD-PBE0": 1.3, "PBEsol": 1.18}}, "lowest_route_along_[11-4]": {"hops_in_a_repeat": 30, "repeat_A": {"[1-10]": 7.7, "[11-4]": 11.55}, "highest_hop": 4, "migration_barrier_eV": {"r²SCAN": 1.79, "HSE06": 1.76, "DD-PBE0": 1.65, "PBEsol": 1.5}}}], "result": {"in the perfect crystal": {"migration_barrier_eV": {"r²SCAN": 1.23, "HSE06": 1.25, "DD-PBE0": 1.15, "PBEsol": 0.88}}, "along [1-10]": {"migration_barrier_eV": {"r²SCAN": 1.47, "HSE06": 1.37, "DD-PBE0": 1.3, "PBEsol": 1.18}}, "along [11-4]": {"migration_barrier_eV": {"r²SCAN": 1.79, "HSE06": 1.76, "DD-PBE0": 1.65, "PBEsol": 1.5}}, "segregation_energy_eV_negative_if_bound": {"r²SCAN": -0.55, "HSE06": -0.48, "DD-PBE0": -0.49, "PBEsol": -0.56}, "easiest_top_over_the_lowest_state_in_the_perfect_crystal_eV": {"r²SCAN": 0.92, "HSE06": 0.89, "DD-PBE0": 0.81, "PBEsol": 0.62}, "easiest_direction_less_the_perfect_crystal_eV": {"r²SCAN": 0.24, "HSE06": 0.13, "DD-PBE0": 0.15, "PBEsol": 0.29}, "agreement": "The methods agree on the sign. In r²SCAN, HSE06, DD-PBE0 and PBEsol the migration barrier is higher along the boundary. They span 0.16 eV, or 55% of the largest.", "with_the_segregation_energy_counted": {"about": "That difference plus the segregation energy is the change in the activation energy of the flux that this defect carries, while it's dilute and in equilibrium with the perfect crystal. A strongly bound one soon fills its sites, and then gains less. Another defect may carry more.", "easiest_direction_less_the_perfect_crystal_eV": {"r²SCAN": -0.31, "HSE06": -0.35, "DD-PBE0": -0.34, "PBEsol": -0.27}, "agreement": "The methods agree on the sign. In r²SCAN, HSE06, DD-PBE0 and PBEsol that flux has a lower activation energy along the boundary. They span 0.08 eV, or 23% of the largest."}, "log10_rates": {"about": "The common logarithm of (kT/h) exp(−E/kT), per second, with that migration barrier as E. The prefactor is assumed, and entropies and correlation are left out, so it may be off by a few powers of ten. It's for a defect that is already there.", "at_400_C": {"easiest direction": {"r²SCAN": 2.1, "HSE06": 2.9, "DD-PBE0": 3.4, "PBEsol": 4.3, "spread": 2.2}, "perfect crystal": {"r²SCAN": 3.9, "HSE06": 3.8, "DD-PBE0": 4.5, "PBEsol": 6.6, "spread": 2.8}}, "at_1000_C": {"easiest direction": {"r²SCAN": 7.6, "HSE06": 8.0, "DD-PBE0": 8.3, "PBEsol": 8.8, "spread": 1.2}, "perfect crystal": {"r²SCAN": 8.6, "HSE06": 8.5, "DD-PBE0": 8.9, "PBEsol": 9.9, "spread": 1.4}}}}, "structures": {"of": "Sb in place of Si, with one Si vacancy, at the boundary, relaxed in r²SCAN", "cell_A": [[11.549, 0.0, 0.0], [0.0, 11.549, 0.0], [0.0, 0.0, 31.0026]], "boundary_at_z_A": 15.5, "symbols": "Si Si Si Si Si Si Si Si Si Si Si Si Si Si Si Si Si Si Si Si Si Si Si Si Si Si Si Si Si Si Si Si Si Si Si Si Si Si Si Si Si Si Si Si Si Si Si Si Si Si Si Si Si Si Si Si Si Si Si Si Si Si Si Si Si Si Si Si Si Si Si Si Si Si Si Si Si Si Si Si Si Si Si Si Si Si Si Si Si Si Si Si Si Si Si Si Si Si Si Si Si Si Si Si Si Si Si Si Si Si Si Si Si Si Si Si Si Si Si Si Si Si Si Si Si Si Si Si Si Si Si Si Si Si Si Si Si Si Si Si Si Si Si Si Si Si Si Si Si Si Si Si Si Si Si Si Si Si Si Si Si Si Si Si Si Si Si Si Si Si Si Si Si Si Si Si Si Si Si Si Si Si Si Si Si Si Si Si Si Si Si Si Si Si Si Si Si Si Si Si Si Si Sb", "lowest_form_A": [[2.89, 6.93, 0.26], [0.96, 5.62, 0.68], [0.96, 10.05, 1.24], [2.89, 8.79, 1.65], [2.89, 3.01, 29.35], [0.96, 4.27, 29.76], [0.96, 11.39, 30.32], [2.89, 1.16, 30.74], [6.74, 6.93, 0.26], [4.81, 5.62, 0.68], [4.81, 10.05, 1.24], [6.74, 8.79, 1.65], [6.74, 3.01, 29.35], [4.81, 4.27, 29.76], [4.81, 11.39, 30.32], [6.74, 1.16, 30.74], [10.59, 6.93, 0.26], [8.66, 5.62, 0.68], [8.66, 10.05, 1.24], [10.59, 8.79, 1.65], [10.59, 3.01, 29.35], [8.66, 4.27, 29.76], [8.66, 11.39, 30.32], [10.59, 1.16, 30.74], [2.89, 1.54, 2.1], [0.96, 0.34, 2.7], [0.96, 4.86, 2.92], [2.89, 3.56, 3.34], [2.89, 8.07, 3.9], [0.96, 6.77, 4.33], [0.96, 11.25, 4.92], [2.89, 9.96, 5.31], [2.89, 2.93, 5.65], [0.96, 1.67, 6.2], [0.96, 6.15, 6.63], [2.88, 4.84, 7.05], [2.89, 9.35, 7.55], [0.96, 8.09, 8.01], [0.96, 1.03, 8.48], [2.9, 11.29, 8.9], [2.88, 4.22, 9.34], [0.96, 2.94, 9.88], [0.96, 7.51, 10.29], [2.87, 6.2, 10.62], [2.88, 10.64, 11.16], [0.96, 9.41, 11.75], [0.96, 2.29, 12.18], [2.9, 0.98, 12.57], [2.84, 5.6, 12.85], [0.96, 4.31, 13.42], [2.86, 7.41, 14.41], [2.91, 0.06, 14.72], [0.96, 4.62, 15.78], [2.89, 5.93, 16.24], [2.84, 1.38, 16.68], [0.96, 2.72, 17.11], [0.96, 9.78, 17.47], [2.82, 11.09, 18.12], [2.89, 6.66, 18.46], [0.96, 7.93, 18.91], [0.96, 3.44, 19.38], [2.89, 4.74, 19.82], [2.87, 0.24, 20.36], [0.96, 1.54, 20.78], [0.96, 8.6, 21.18], [2.89, 9.87, 21.7], [2.89, 5.4, 22.09], [0.96, 6.7, 22.55], [0.96, 2.19, 23.03], [2.89, 3.48, 23.45], [2.89, 10.53, 23.97], [0.96, 0.28, 24.42], [0.96, 7.37, 24.82], [2.89, 8.63, 25.36], [2.89, 4.12, 25.69], [0.96, 5.41, 26.09], [0.96, 0.95, 26.69], [2.89, 2.25, 27.11], [2.89, 9.3, 27.66], [0.96, 10.59, 28.1], [0.96, 6.09, 28.3], [2.89, 7.29, 28.9], [6.74, 1.54, 2.1], [4.81, 0.34, 2.7], [4.81, 4.85, 2.91], [6.74, 3.56, 3.33], [6.74, 8.07, 3.9], [4.81, 6.76, 4.32], [4.81, 11.25, 4.92], [6.74, 9.97, 5.31], [6.74, 2.92, 5.63], [4.82, 1.67, 6.2], [4.81, 6.13, 6.6], [6.74, 4.83, 7.03], [6.74, 9.35, 7.56], [4.81, 8.07, 7.96], [4.82, 1.04, 8.48], [6.74, 11.29, 8.93], [6.74, 4.2, 9.31], [4.81, 2.95, 9.87], [4.81, 7.45, 10.2], [6.74, 6.16, 10.59], [6.74, 10.64, 11.21], [4.81, 9.34, 11.62], [4.8, 2.32, 12.18], [6.74, 1.03, 12.6], [6.74, 5.48, 12.8], [4.77, 4.34, 13.41], [4.83, 8.55, 13.85], [6.74, 7.26, 14.28], [6.74, 0.2, 14.81], [4.85, 10.38, 15.23], [4.8, 4.6, 15.78], [6.74, 5.9, 16.2], [6.74, 1.48, 16.75], [4.77, 2.69, 17.11], [4.82, 9.97, 17.58], [6.74, 11.18, 18.19], [6.74, 6.67, 18.42], [4.82, 7.96, 18.84], [4.8, 3.43, 19.37], [6.74, 4.73, 19.78], [6.74, 0.28, 20.42], [4.79, 1.54, 20.78], [4.81, 8.62, 21.14], [6.74, 9.87, 21.7], [6.74, 5.4, 22.06], [4.82, 6.7, 22.52], [4.8, 2.19, 23.03], [6.74, 3.47, 23.43], [6.74, 10.53, 23.98], [4.81, 0.28, 24.42], [4.81, 7.37, 24.8], [6.74, 8.63, 25.37], [6.74, 4.12, 25.68], [4.81, 5.41, 26.08], [4.81, 0.95, 26.69], [6.74, 2.25, 27.11], [6.74, 9.3, 27.67], [4.81, 10.59, 28.1], [4.81, 6.09, 28.29], [6.74, 7.29, 28.9], [10.59, 1.54, 2.1], [8.66, 0.34, 2.7], [8.66, 4.85, 2.91], [10.59, 3.56, 3.34], [10.59, 8.07, 3.9], [8.66, 6.76, 4.32], [8.66, 11.25, 4.92], [10.59, 9.96, 5.31], [10.59, 2.93, 5.65], [8.66, 1.67, 6.2], [8.66, 6.13, 6.6], [10.59, 4.84, 7.05], [10.59, 9.35, 7.55], [8.66, 8.07, 7.96], [8.66, 1.04, 8.48], [10.58, 11.29, 8.9], [10.59, 4.22, 9.34], [8.67, 2.95, 9.87], [8.66, 7.45, 10.2], [10.6, 6.2, 10.62], [10.59, 10.64, 11.16], [8.67, 9.34, 11.62], [8.68, 2.32, 12.18], [10.58, 0.98, 12.57], [10.64, 5.6, 12.85], [8.7, 4.34, 13.41], [8.65, 8.54, 13.85], [10.61, 7.41, 14.41], [10.57, 0.06, 14.72], [8.62, 10.38, 15.23], [8.68, 4.6, 15.78], [10.58, 5.93, 16.24], [10.64, 1.38, 16.68], [8.7, 2.69, 17.11], [8.66, 9.97, 17.58], [10.65, 11.09, 18.12], [10.59, 6.66, 18.46], [8.66, 7.96, 18.84], [8.68, 3.43, 19.37], [10.59, 4.74, 19.82], [10.61, 0.24, 20.36], [8.68, 1.54, 20.78], [8.66, 8.62, 21.14], [10.59, 9.87, 21.7], [10.59, 5.4, 22.09], [8.66, 6.7, 22.52], [8.67, 2.19, 23.03], [10.59, 3.48, 23.45], [10.58, 10.53, 23.97], [8.66, 0.28, 24.42], [8.66, 7.37, 24.8], [10.58, 8.63, 25.36], [10.59, 4.12, 25.69], [8.66, 5.41, 26.08], [8.66, 0.95, 26.69], [10.59, 2.25, 27.11], [10.58, 9.3, 27.66], [8.66, 10.59, 28.1], [8.66, 6.09, 28.29], [10.58, 7.29, 28.9], [0.96, 9.44, 14.6]], "top_of_the_easiest_route_A": [[2.89, 6.93, 0.26], [0.96, 5.62, 0.68], [0.96, 10.05, 1.24], [2.89, 8.79, 1.65], [2.89, 3.01, 29.35], [0.96, 4.27, 29.76], [0.96, 11.39, 30.32], [2.89, 1.16, 30.74], [6.74, 6.93, 0.26], [4.81, 5.62, 0.68], [4.81, 10.05, 1.24], [6.74, 8.79, 1.65], [6.74, 3.01, 29.35], [4.81, 4.27, 29.76], [4.81, 11.39, 30.32], [6.74, 1.16, 30.74], [10.59, 6.93, 0.26], [8.66, 5.62, 0.68], [8.66, 10.05, 1.24], [10.59, 8.79, 1.65], [10.59, 3.01, 29.35], [8.66, 4.27, 29.76], [8.66, 11.39, 30.32], [10.59, 1.16, 30.74], [2.89, 1.54, 2.1], [0.97, 0.33, 2.7], [0.97, 4.86, 2.93], [2.9, 3.55, 3.34], [2.9, 8.06, 3.9], [0.98, 6.77, 4.35], [0.98, 11.24, 4.92], [2.9, 9.95, 5.31], [2.9, 2.92, 5.66], [0.98, 1.66, 6.21], [0.98, 6.14, 6.65], [2.91, 4.83, 7.04], [2.91, 9.33, 7.56], [0.98, 8.07, 8.05], [0.98, 1.02, 8.49], [2.9, 11.25, 8.91], [2.91, 4.2, 9.33], [0.98, 2.94, 9.86], [0.99, 7.49, 10.35], [2.91, 6.16, 10.62], [2.9, 10.6, 11.19], [0.99, 9.37, 11.89], [0.97, 2.3, 12.15], [2.96, 1.08, 12.37], [2.89, 5.52, 12.84], [0.99, 4.28, 13.43], [0.98, 8.69, 14.3], [2.89, 7.32, 14.36], [0.84, 10.3, 16.3], [0.96, 4.64, 15.79], [2.9, 5.93, 16.24], [2.91, 1.58, 16.82], [0.94, 2.78, 17.18], [2.69, 11.09, 17.93], [2.8, 6.76, 18.44], [0.9, 8.17, 18.76], [0.94, 3.5, 19.42], [2.85, 4.82, 19.81], [2.77, 0.2, 20.24], [0.93, 1.56, 20.76], [0.93, 8.61, 21.1], [2.84, 9.88, 21.66], [2.86, 5.44, 22.09], [0.94, 6.73, 22.53], [0.94, 2.2, 23.02], [2.86, 3.49, 23.43], [2.86, 10.55, 23.95], [0.94, 0.29, 24.41], [0.94, 7.39, 24.8], [2.87, 8.65, 25.35], [2.87, 4.13, 25.68], [0.95, 5.42, 26.07], [0.95, 0.95, 26.68], [2.88, 2.26, 27.11], [2.88, 9.31, 27.66], [0.95, 10.6, 28.1], [0.96, 6.09, 28.29], [2.88, 7.3, 28.9], [6.74, 1.54, 2.1], [4.82, 0.33, 2.7], [4.82, 4.84, 2.91], [6.75, 3.55, 3.34], [6.75, 8.06, 3.9], [4.83, 6.76, 4.32], [4.82, 11.24, 4.93], [6.75, 9.96, 5.32], [6.76, 2.9, 5.65], [4.83, 1.65, 6.21], [4.84, 6.12, 6.6], [6.77, 4.82, 7.03], [6.76, 9.34, 7.57], [4.84, 8.05, 7.96], [4.83, 1.01, 8.5], [6.76, 11.27, 8.94], [6.79, 4.19, 9.3], [4.86, 2.96, 9.84], [4.84, 7.42, 10.21], [6.77, 6.15, 10.6], [6.77, 10.62, 11.21], [4.84, 9.31, 11.62], [4.9, 2.34, 12.14], [6.79, 0.99, 12.6], [6.77, 5.48, 12.82], [4.83, 4.31, 13.42], [4.84, 8.52, 13.84], [6.77, 7.29, 14.28], [6.82, 0.2, 14.82], [4.97, 10.35, 15.23], [4.82, 4.64, 15.78], [6.74, 5.95, 16.2], [6.74, 1.5, 16.77], [4.85, 2.8, 17.17], [4.76, 9.99, 17.56], [6.68, 11.21, 18.2], [6.71, 6.7, 18.43], [4.77, 7.99, 18.83], [4.78, 3.5, 19.41], [6.71, 4.79, 19.84], [6.7, 0.3, 20.41], [4.72, 1.53, 20.72], [4.78, 8.65, 21.13], [6.71, 9.89, 21.7], [6.71, 5.44, 22.1], [4.79, 6.74, 22.52], [4.76, 2.18, 22.98], [6.7, 3.46, 23.39], [6.71, 10.55, 23.97], [4.79, 0.29, 24.4], [4.79, 7.39, 24.8], [6.72, 8.64, 25.37], [6.72, 4.12, 25.65], [4.8, 5.41, 26.06], [4.8, 0.96, 26.68], [6.72, 2.26, 27.1], [6.73, 9.3, 27.67], [4.8, 10.6, 28.09], [4.81, 6.09, 28.29], [6.73, 7.29, 28.9], [10.59, 1.54, 2.1], [8.67, 0.33, 2.7], [8.67, 4.84, 2.91], [10.6, 3.55, 3.34], [10.6, 8.07, 3.9], [8.68, 6.76, 4.31], [8.68, 11.24, 4.93], [10.61, 9.96, 5.33], [10.6, 2.92, 5.65], [8.69, 1.65, 6.22], [8.69, 6.13, 6.59], [10.61, 4.83, 7.04], [10.61, 9.34, 7.58], [8.69, 8.05, 7.96], [8.7, 1.01, 8.51], [10.62, 11.26, 8.96], [10.61, 4.21, 9.32], [8.71, 2.92, 9.9], [8.69, 7.43, 10.21], [10.62, 6.16, 10.63], [10.63, 10.62, 11.26], [8.7, 9.31, 11.64], [8.74, 2.27, 12.22], [10.66, 0.94, 12.69], [10.63, 5.51, 12.85], [8.7, 4.28, 13.44], [8.7, 8.55, 13.87], [10.62, 7.32, 14.35], [10.7, 0.13, 14.94], [8.72, 10.4, 15.25], [8.66, 4.62, 15.79], [10.57, 5.93, 16.24], [10.56, 1.51, 16.8], [8.65, 2.78, 17.19], [8.6, 9.97, 17.58], [10.61, 11.06, 18.06], [10.61, 6.74, 18.45], [8.64, 7.98, 18.84], [8.64, 3.5, 19.42], [10.56, 4.81, 19.82], [10.6, 0.22, 20.31], [8.67, 1.54, 20.74], [8.64, 8.64, 21.14], [10.57, 9.88, 21.7], [10.56, 5.44, 22.1], [8.64, 6.74, 22.53], [8.65, 2.19, 23.0], [10.57, 3.49, 23.43], [10.56, 10.54, 23.97], [8.64, 0.29, 24.41], [8.64, 7.39, 24.81], [10.57, 8.64, 25.37], [10.57, 4.13, 25.68], [8.64, 5.41, 26.06], [8.65, 0.96, 26.69], [10.58, 2.26, 27.11], [10.58, 9.3, 27.67], [8.65, 10.6, 28.1], [8.65, 6.08, 28.29], [10.58, 7.29, 28.9], [2.81, 0.15, 14.72]]}, "run_times": ["search for forms and paths on the learned potential PET-MAD (203 atoms): 2,969 s on 16 vCPUs (AMD EPYC 9755).", "r²SCAN relaxations of forms, paths and saddles in the DFT code, 10 runs (203 atoms): 38 to 391 s each on one H100.", "search for forms and paths on the learned potential PET-MAD, 14 runs (203 to 215 atoms): 2 to 736 s each on 8 vCPUs (AMD EPYC 9755).", "force constants on the learned potential PET-MAD, from which DFT's optimiser starts, 2 runs (203 atoms): 74 to 301 s each on 8 vCPUs (AMD EPYC 9755).", "r²SCAN single point, with a search for lower electronic states, in the DFT code, 18 runs (203 to 216 atoms): 214 to 2,348 s each on 8 vCPUs (AMD EPYC, AMD EPYC 9755).", "HSE06 stresses of the perfect crystal, for its lattice, in the DFT code (2 atoms): 7 s on 16 vCPUs (AMD EPYC).", "HSE06 single point, with a search for lower electronic states, in the DFT code, 9 runs (203 to 216 atoms): 25 to 43 s each on one H100.", "r²SCAN electronic permittivity of the perfect crystal (2 atoms): 3 s on 16 vCPUs (AMD EPYC).", "DD-PBE0 stresses of the perfect crystal, for its lattice, in the DFT code (2 atoms): 12 s on 16 vCPUs (AMD EPYC).", "DD-PBE0 single point, with a search for lower electronic states, in the DFT code, 8 runs (203 to 215 atoms): 27 to 58 s each on one H100.", "PBEsol stresses of the perfect crystal, for its lattice, in the DFT code (2 atoms): 3 s on 16 vCPUs (AMD EPYC).", "PBEsol single point, with a search for lower electronic states, in the DFT code, 9 runs (203 to 216 atoms): 182 to 916 s each on 8 vCPUs (AMD EPYC, AMD EPYC 9755).", "r²SCAN band edges of the perfect crystal (2 atoms): 3 s on 16 vCPUs (AMD EPYC).", "HSE06 band edges of the perfect crystal (2 atoms): 5 s on 16 vCPUs (AMD EPYC).", "DD-PBE0 band edges of the perfect crystal (2 atoms): 5 s on 16 vCPUs (AMD EPYC).", "PBEsol band edges of the perfect crystal (2 atoms): 3 s on 16 vCPUs (AMD EPYC).", "r²SCAN relaxations of forms, paths and saddles in the DFT code, 17 runs (215 atoms): 323 to 19,548 s each on 8 vCPUs (AMD EPYC 9755).", "DD-PBE0 single point, with a search for lower electronic states, in the DFT code (216 atoms): 28 s on one H200."]}